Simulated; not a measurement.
{"formula": "BaScP", "space_group": "P4/nmm", "property": "Bader charges", "method": {"name": "r²SCAN+rVV10, with Bader's analysis of the density", "program": "our DFT code", "known_error": "In our tests on over 100 crystals, our DFT code's and VASP's mean charges of an element differed by 0.01 e in the median, and by about 0.3 e at most, in perchlorates, where our DFT code's match a calculation with all the electrons."}, "notes": ["A Bader charge is not an oxidation state: in a salt it's usually smaller, and in an alloy it also counts how the atoms share the space.", "Our own script averages the atoms' charges, and gives any maximum of the density on a bond between two like atoms of a non-metal or metalloid to those atoms.", "Electrons between the atoms, as in an electride, count as an atom's unless the density has a maximum there."], "caution": "The crystal's structure or ground state is in some doubt; see the notes after the results.", "values": {"mean_charges_e": {"Ba": 0.91, "Sc": 1.33, "P": -2.25}, "mean_basin_volumes_Å3": {"Ba": 43.0, "Sc": 13.1, "P": 37.6}}, "structure": {"origin_choice": 2, "cell": {"a": 4.261, "c": 10.315}, "sites": [["Ba", "2c", 0.25, 0.25, 0.3075], ["Sc", "2a", 0.75, 0.25, 0], ["P", "2c", 0.25, 0.25, 0.8422]], "relaxed_in": "r²SCAN+rVV10", "starting_structure": "a calculated one from the Alexandria database"}, "ground_state": {"method": "r²SCAN+rVV10", "program": "our DFT code", "energy_above_hull_meV_per_atom": 41, "magnetic_order": "ferromagnetic"}, "notes_on_the_results": {"notes": ["The remaining notes are on the crystal's structure and ground state.", "DFT often gives a metal weak moments that the real one lacks, so this one's may not be real."]}, "run_times": {"this_property": ["Our DFT code, r²SCAN+rVV10 single point with Bader charges (6 atoms, 512 k-points, spin-polarised): 6.6 min on 4 vCPUs (AMD EPYC)."]}}